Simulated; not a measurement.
{"formula": "SrCo(PO4)2", "space_group": "C2/m", "property": "magnetic ordering temperature, exchange couplings and magnons", "method": {"name": "r²SCAN+U (U = 2.3 eV on Co) fit to collinear orders' energies, with a classical Monte Carlo", "program": "The DFT code and UppASD 6.0.2", "known_error": "On oxides and fluorides with a U it was mostly too low, and came within a quarter of the measured ordering temperature for 7 of 9 in our first test but only 1 of 11 in a second, where it gave 0.1 to 2 times the measured one, and it was far too high for a ferromagnetic iodide."}, "notes": ["The couplings are from the energies of collinear orders, with the relaxed crystal held. 10 runs were made, in cells of up to 24 atoms. The k-meshes have 64 to 90 points.", "The Curie–Weiss temperature is much rougher than an ordering temperature, and can have the wrong sign where couplings compete.", "A coupling's neighbours are the number of such pairs that an atom of its first site has, on average.", "With the same couplings, quantum spins S would have mean-field and Curie–Weiss temperatures (S + 1)/S times as large as these classical ones.", "With a U the couplings and magnons may still be too strong. Classical spins order too low, which can hide that in the temperature.", "The remaining notes are on the crystal's structure and ground state.", "In our tests on oxides, the gap in r²SCAN with a U missed measured ones by 0.5 eV on average, and was about as often too wide as too narrow.", "r²SCAN+U can choose the wrong magnetic order, or give one to a crystal that really has none."], "caution": "Some of these results are doubtful; see the notes after them.", "structure": {"cell": {"a": 7.699, "b": 5.089, "c": 7.319, "beta": 94.97}, "sites": [["Sr", "2a", 0, 0, 0], ["Co", "2c", 0, 0, 0.5], ["P", "4i", 0.3721, 0, 0.7037], ["O", "4i", 0.2349, 0, 0.5371], ["O", "4i", 0.3105, 0, 0.894], ["O", "8j", 0.0133, 0.2505, 0.3114]], "relaxed_in": "r²SCAN+U (U = 2.3 eV on Co)", "starting_structure": "a calculated one from the Alexandria database"}, "values": {"neel_temperature_K": 11, "mean_field_temperature_K": 31, "curie_weiss_temperature_K": -54, "model_keeps_the_order": true, "magnon_bandwidth_meV": null, "mean_spins_with_what_they_induce_μB": {"Co": 1.0}, "chief_couplings": [{"pair": "Co–Co", "distance_Å": 4.61, "neighbours": 4, "spins": "opposed", "J_meV": -2.74}, {"pair": "Co–Co", "distance_Å": 5.09, "neighbours": 2, "spins": "parallel", "J_meV": -1.52}, {"pair": "Co–Co", "distance_Å": 7.32, "neighbours": 2, "spins": "opposed", "J_meV": -0.02}, {"pair": "Co–Co", "distance_Å": 8.37, "neighbours": 4, "spins": "parallel", "J_meV": 0.02}, {"pair": "Co–Co", "distance_Å": 8.91, "neighbours": 4, "spins": "opposed", "J_meV": -0.01}]}, "ground_state": {"method": "r²SCAN+U", "program": "dft", "energy_above_hull_meV_per_atom": 88, "magnetic_order": "antiferromagnetic"}, "notes_on_the_results": {"notes": ["They are fitted to E = −Σ J e·e over pairs of unit vectors, so a positive J favours parallel spins. There are 5 couplings, out to 8.9 Å, which take in those of longer bonds. The fit has no separate term for 2 bonds within that reach. They have as many terms as there are energies, so nothing tests the fit.", "All of one atom's couplings add up to: Co +8.07 meV. In such a sum each counts as positive where it favours this order. In the model, parallel spins lie 11 meV per spin above this order, with the structure held.", "Cooled in UppASD, the model ends in a spiral or canted state, 0.02 meV per spin below this order. That gain is only 0.4% of the cooled state's energy. In that state the Co–Co pairs at 4.61 Å that are opposed in this order have a mean cosine of −0.91, and the Co–Co pairs at 5.09 Å that are parallel in this order have a mean cosine of +0.67. That is so near to this order that it counts as the same.", "In one direction its order has next to no stiffness, since its layers or chains are hardly coupled or since couplings cancel, and a lone layer or chain of such spins never quite orders. So the Monte Carlo's figure is only an estimate: the temperature at which the order spreads across the finite sample that was simulated, or across one of its layers. Whether and where the real crystal orders would depend on its anisotropy and on quantum fluctuations, which are left out.", "Since this order isn't stable in the model, it has no magnons."]}, "run_times": {"this_property": ["r²SCAN+U single point, 10 runs (24 atoms, spin-polarised): from 10 s (72 k-points) to 28 s (90 k-points) on 16 vCPUs (AMD EPYC), summing to 2.7 min.", "UppASD, classical Heisenberg Monte Carlo temperature scan with the model's ground state (2 spins and 16 couplings per cell, supercells of some thousands of spins): 53 s on 16 vCPUs (Intel Xeon).", "Together these used 57 vCPU-minutes."]}}